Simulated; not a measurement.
{"subject": "A step of wet etching: the Si–N bond of Si(NHSiH₃)₂(OH)–NHSiH₃, attacked in water by water, with 3 further water molecules", "context": "The cluster is a free molecule that stands for one site of silicon nitride, with no lattice to hold it. The etchant is met in rinses and every aqueous bath. Clusters and etchants are crossed systematically, so this needn't be a workable etch, and one step's rate isn't a film's etch rate.", "cluster_smiles": "O[Si:1](N[SiH3])(N[SiH3])[NH:2][SiH3]", "etchant_smiles": "[OH2:3]", "numbered_atoms": "1 is the centre, 2 leaves it, and 3 or an atom like it attacks. Protons on N, O, S and halogens are free to move, so the names are of the starting forms.", "total_charge": 0, "method": {"search": "A learned potential (OrbMol-v2), with a correction for the solvent that we fitted to DFT, searched at random for the complexes, intermediates and saddles, with protons passing directly or by way of the other molecules. It kept only paths on which the named etchant breaks the named bond, though a water may bind the centre too, and which leave the cluster's other bonds whole. So an attack by another of the molecules, on another bond or on a capping group may be faster. Most of that search ran on a quicker network that we taught to copy the potential, which then refined the lowest. All structures are closed shells, so no path by way of radicals, or of the solid's own electrons and holes, was searched.", "structures_and_vibrations": "B3LYP-D4 in PySCF, in a C-PCM continuum of water with SMD's radii (but at least 2 Å for metals), then converged the lowest candidates, followed each saddle downhill to both its ends by relaxations in short steps, and gave the vibrations, by differences of its forces. Its basis is def2-SVP on H to F, and def2-TZVP on heavier atoms without the main groups' f functions, with diffuse functions on N, chalcogens and halogens. Every structure, vibration and energy here is from DFT or beyond. ", "energies": "Final energies are single points by PySCF, in the def2-TZVPD basis with density fitting, in SMD's continuum of water at 25 °C, with SMD18's radii for Br and I and at least 2 Å for each metal. Elements past Kr have def2's scalar-relativistic core potentials, and there is no other relativity, no spin–orbit coupling and no counterpoise correction. The second continuum is C-PCM, with 1.2 times the van der Waals radii (1.32 Å for H, and at least 2.4 Å for metals) and no surface tensions. The values in a vacuum are on the same structures. There most ions with two or more negative charges don't bind their last electrons, which only the basis holds in. CCSD(T) is a composite estimate of its basis limit in a vacuum, with ωB97M-V's solvation energy added: Hartree–Fock in quadruple zeta, MP2's correlation extrapolated from triple and quadruple zeta (both by PySCF), and Psi4's DLPNO-CCSD(T) less its local MP2 in triple zeta, with its normal cut-offs, but for a tight one on pairs and looser ones on triples. The bases are jun-cc-pV(n+d)Z for H, B to F and Al to Cl, cc-pwCVnZ for the d block, and aug-cc-pwCVnZ less its highest diffuse shell for the heavier p block, with core potentials from Cu on. The d block's outer cores and the heavier p block's d shells are correlated, and other cores are frozen. On 14 small reactions of ours, the local approximation was 0.014 eV (0.6% of their mean size) from canonical CCSD(T) on average, and at most 0.04 eV (3%), and bound every complex a little too weakly. ωB97M-V was repeated in def2-QZVPPD, as a check of the basis. Psi4 repeated ωB97M-V as a second code, with PCMSolver's IEF-PCM on the same spheres, in the median of five tilings. It began from PySCF's orbitals in a small basis, and took from PySCF SMD's surface tensions and any core potentials' integrals.", "charges_and_bond_orders": "Charges, Wiberg's bond orders (both in intrinsic atomic orbitals) and frontier levels are ωB97M-V's in SMD. Atoms are numbered by their lines in that point's own structure, and angles are in degrees.", "free_energies": "A free energy adds to each method's energy the zero-point and thermal terms of a rigid rotor and harmonic oscillator, with Grimme's free-rotor entropy for soft modes, at 1 mol/L. Each state is the lowest arrangement that was found for it, with no symmetry number or entropy of conformers, so values are for one bond. Changes of conformer and of hydrogen bonds, the moves of protons away from an intermediate's centre or within the reactants' and products' complexes, and a metal's uptake of water are all taken to be fast.", "barriers_and_rates": "The barrier is the largest rise in free energy along the path, from the separate reactants, their complex, or any intermediate that is reached before that rise's top. B3LYP-D4, with estimated thermal terms, judges which minima off the path are so reached. But where such a minimum seemed deep enough to raise the barrier, and its way in lay within about 30 kJ/mol of that top, ωB97M-V at 25 °C settles it for all methods. Every method's barrier is along the path that is lowest by ωB97M-V, which needn't be its own lowest. Rates are Eyring's, with no tunnelling or recrossing. The continuum is that of pure water at 25 °C at every temperature, which is a rough stand-in for a hot or concentrated bath, and its own entropy is counted in the energy. Bringing molecules together costs a gas's entropy here, so a barrier from the separate reactants probably grows too fast with temperature, by roughly 15 kJ/mol in 100 K, and these rates give no reliable activation energy."}, "known_errors": "These calculations missed their check against measurements, in every method. On 31 measured rates of molecules in water, ωB97M-V's barriers are 13 kJ/mol (17%) off on average, which is over a hundredfold in rate. It orders 49 of 53 clearly different pairs of molecules' rates rightly, but its differences are about as far off as the measured ones are large. Against 19 etch rates of Si, Ge and their compounds, each taken as one site's barrier, it's 27 kJ/mol (30%) off, and orders only 16 of 21 clear pairs rightly, so it doesn't predict selectivities. Its 22 activation energies are 30 kJ/mol (51%) too low on average. No molecule tested an oxidation, fluoride's attack on Si, or any bond of Si or Ge but Si–O, and nothing tested HfO₂, ZrO₂, a low-k film or any III–V compound but AlN. For Si–N bonds, ωB97M-V's barriers are 38 kJ/mol (40%) too low on average against six etch rates of silicon nitride, and they wrongly make it faster than silica in dilute HF. In our own tests, three new searches in place of the one, with an earlier and less thorough way of following them up, moved 102 barriers by 4 kJ/mol (6%) on average, 13 of them by over 10, and by at most 26. Converging and vibrating the structures again in a triple-zeta basis on every atom moved 21 smaller cases' barriers by 1.2 kJ/mol (1.4%) on average, and by at most 4. The forces leave out the grid's response. Adding it, on a finer grid, moved 34 structures' free energies by 0.3 kJ/mol on average (0.4% of a typical barrier), and by at most 3.", "separate_reactants": {"about": "The zero of every level is the cluster alone at 1 mol/L, and the etchant together with its waters at 13.8 mol/L, which is pure water's 55.3 shared among such clusters, each in the continuum.", "cluster": {"centre": "Si2", "centre's_charge": 1.81, "centre's_neighbours": [{"atoms": "Si2–N7", "group": "NH(Si), which leaves", "length_ang": 1.717, "bond_order": 0.75, "charge": -1.2, "hydrogen_bonds_accepted": 0}, {"atoms": "Si2–O1", "group": "OH", "length_ang": 1.654, "bond_order": 0.74, "charge": -0.91, "hydrogen_bonds_accepted": 0, "angle_from_the_leaving_atom": 113}, {"atoms": "Si2–N3", "group": "NH(Si)", "length_ang": 1.715, "bond_order": 0.76, "charge": -1.2, "hydrogen_bonds_accepted": 0, "angle_from_the_leaving_atom": 108}, {"atoms": "Si2–N5", "group": "NH(Si)", "length_ang": 1.712, "bond_order": 0.77, "charge": -1.2, "hydrogen_bonds_accepted": 0, "angle_from_the_leaving_atom": 109}], "highest_filled_eV": -9.811, "lowest_empty_eV": 0.802}, "etchant_with_its_waters": {"molecules": "4 H₂O", "highest_filled_eV": -11.552}}, "mechanism": "direct: no adduct of the new group was found to lie on the path", "lowest_path_found": [{"point": "the reactants' complex", "molecules": "Si₄H₁₃N₃O + 4 H₂O", "free_energy_at_25_C_kJ_per_mol": {"ωB97M-V": 17.7, "PBE0-D3(BJ)": 13.8, "r²SCAN-D4": 11.5, "LC-ωPBE-D3(BJ)": 20.0, "CCSD(T)": 20.3, "ωB97M-V in C-PCM": 18.7}, "energy_without_thermal_terms_by_ωB97M-V_kJ_per_mol": -36.9, "centre": "Si2", "centre's_charge": 1.78, "centre's_neighbours": [{"atoms": "Si2–N7", "group": "NH(Si), which leaves", "length_ang": 1.733, "bond_order": 0.74, "charge": -1.18, "hydrogen_bonds_accepted": 1}, {"atoms": "Si2–O1", "group": "OH", "length_ang": 1.642, "bond_order": 0.77, "charge": -0.92, "hydrogen_bonds_accepted": 0, "angle_from_the_leaving_atom": 110}, {"atoms": "Si2–N3", "group": "NH(Si)", "length_ang": 1.713, "bond_order": 0.77, "charge": -1.2, "hydrogen_bonds_accepted": 0, "angle_from_the_leaving_atom": 105}, {"atoms": "Si2–N5", "group": "NH(Si)", "length_ang": 1.717, "bond_order": 0.76, "charge": -1.19, "hydrogen_bonds_accepted": 0, "angle_from_the_leaving_atom": 115}]}, {"point": "saddle 1", "what": "Between the two ends of its descents, Si2–O9 forms, Si2–N7 breaks, H13 moves from O10 to O1, H31 moves from O11 to O10 and H32 moves from O9 to O11.", "unstable_mode_per_cm": "162i", "that_mode_mostly_changes": ["Si2–N7"], "free_energy_at_25_C_kJ_per_mol": {"ωB97M-V": 100.0, "PBE0-D3(BJ)": 100.4, "r²SCAN-D4": 91.6, "LC-ωPBE-D3(BJ)": 101.8, "CCSD(T)": 111.1, "ωB97M-V in C-PCM": 106.6}, "energy_without_thermal_terms_by_ωB97M-V_kJ_per_mol": 45.7, "centre": "Si2", "centre's_charge": 1.76, "centre's_neighbours": [{"atoms": "Si2–N7", "group": "NH₂(Si), which leaves", "length_ang": 2.428, "bond_order": 0.2, "charge": -0.97, "hydrogen_bonds_accepted": 0}, {"atoms": "Si2–O1", "group": "O", "length_ang": 1.579, "bond_order": 1.02, "charge": -1.04, "hydrogen_bonds_accepted": 2, "angle_from_the_leaving_atom": 87}, {"atoms": "Si2–N3", "group": "NH(Si)", "length_ang": 1.726, "bond_order": 0.72, "charge": -1.2, "hydrogen_bonds_accepted": 0, "angle_from_the_leaving_atom": 87}, {"atoms": "Si2–N5", "group": "NH(Si)", "length_ang": 1.722, "bond_order": 0.76, "charge": -1.18, "hydrogen_bonds_accepted": 0, "angle_from_the_leaving_atom": 84}, {"atoms": "Si2–O9", "group": "OH₂", "length_ang": 1.905, "bond_order": 0.39, "charge": -0.69, "hydrogen_bonds_accepted": 0, "angle_from_the_leaving_atom": 173}], "other_changing_bonds": [{"atoms": "O1–H13", "length_ang": 1.565, "bond_order": 0.17}, {"atoms": "O9–H32", "length_ang": 1.032, "bond_order": 0.63}, {"atoms": "O11–H32", "length_ang": 1.515, "bond_order": 0.2}], "other_imaginary_modes_counted_as_real_per_cm": ["12i"]}, {"point": "the products' complex", "molecules": "Si₃H₁₀N₂O₂ + SiH₅N + 3 H₂O", "free_energy_at_25_C_kJ_per_mol": {"ωB97M-V": -15.3, "PBE0-D3(BJ)": -18.7, "r²SCAN-D4": -23.8, "LC-ωPBE-D3(BJ)": -13.7, "CCSD(T)": -12.5, "ωB97M-V in C-PCM": -10.7}, "energy_without_thermal_terms_by_ωB97M-V_kJ_per_mol": -67.1, "centre": "Si2", "centre's_charge": 1.84, "centre's_neighbours": [{"atoms": "Si2–N7", "group": "NH₂(Si), which leaves", "length_ang": 3.763, "bond_order": 0, "charge": -0.99, "hydrogen_bonds_accepted": 1}, {"atoms": "Si2–O1", "group": "OH", "length_ang": 1.648, "bond_order": 0.72, "charge": -0.91, "hydrogen_bonds_accepted": 1}, {"atoms": "Si2–N3", "group": "NH(Si)", "length_ang": 1.729, "bond_order": 0.73, "charge": -1.2, "hydrogen_bonds_accepted": 1}, {"atoms": "Si2–N5", "group": "NH(Si)", "length_ang": 1.709, "bond_order": 0.79, "charge": -1.2, "hydrogen_bonds_accepted": 0}, {"atoms": "Si2–O10", "group": "OH", "length_ang": 1.636, "bond_order": 0.78, "charge": -0.92, "hydrogen_bonds_accepted": 0}]}], "barrier": {"at_25_C_kJ_per_mol": {"ωB97M-V": 100.0, "PBE0-D3(BJ)": 100.4, "r²SCAN-D4": 91.6, "LC-ωPBE-D3(BJ)": 101.8, "CCSD(T)": 111.1, "ωB97M-V in C-PCM": 106.6}, "range_over_the_methods_kJ_per_mol": 19.5, "that_range_as_percent_of_ωB97M-V's_barrier": 20, "by_ωB97M-V_it_runs": "from the separate reactants to saddle 1", "its_parts_by_ωB97M-V_kJ_per_mol": {"energy_in_a_vacuum": 59.1, "the_continuum": -13.4, "zero_point_energy": 7.7, "thermal_enthalpy": -2.1, "minus_T_times_entropy": 48.7}, "the_same_rise_by_the_structures'_B3LYP-D4_kJ_per_mol": 102.9, "the_same_rise_in_repeats_kJ_per_mol": {"ωB97M-V/def2-QZVPPD": 103.3, "ωB97M-V by Psi4": 99.6}}, "rates": [{"celsius": 25, "barrier_by_ωB97M-V_kJ_per_mol": 100.0, "log10_of_the_rate_per_second_in_pure_water": {"ωB97M-V": -4.7, "PBE0-D3(BJ)": -4.8, "r²SCAN-D4": -3.3, "LC-ωPBE-D3(BJ)": -5.0, "CCSD(T)": -6.7, "ωB97M-V in C-PCM": -5.9}}, {"celsius": 80, "barrier_by_ωB97M-V_kJ_per_mol": 109.5, "log10_of_the_rate_per_second_in_pure_water": {"ωB97M-V": -3.3, "PBE0-D3(BJ)": -3.4, "r²SCAN-D4": -2.1, "LC-ωPBE-D3(BJ)": -3.6, "CCSD(T)": -5.0, "ωB97M-V in C-PCM": -4.3}}, {"celsius": 160, "barrier_by_ωB97M-V_kJ_per_mol": 123.5, "log10_of_the_rate_per_second_in_pure_water": {"ωB97M-V": -1.9, "PBE0-D3(BJ)": -2.0, "r²SCAN-D4": -0.9, "LC-ωPBE-D3(BJ)": -2.2, "CCSD(T)": -3.3, "ωB97M-V in C-PCM": -2.7}}], "another_path": {"mechanism": "associative: the centre takes a new group, and the bond breaks afterwards", "points": ["the reactants' complex", {"point": "saddle 2", "what": "Between the two ends of its descents, Si2–O9 forms and H13 moves from O10 to O1.", "unstable_mode_per_cm": "802i", "that_mode_mostly_changes": ["O10–H13", "O1–H13"], "free_energy_at_25_C_kJ_per_mol": {"ωB97M-V": 105.5, "PBE0-D3(BJ)": 101.3, "r²SCAN-D4": 89.8, "LC-ωPBE-D3(BJ)": 104.2, "CCSD(T)": 117.7, "ωB97M-V in C-PCM": 111.5}, "energy_without_thermal_terms_by_ωB97M-V_kJ_per_mol": 45.8, "note": "By ωB97M-V, with the thermal terms, it lies under a neighbouring minimum, and so is no barrier from that side.", "centre": "Si2", "centre's_charge": 1.74, "centre's_neighbours": [{"atoms": "Si2–N7", "group": "NH₂(Si), which leaves", "length_ang": 2.027, "bond_order": 0.39, "charge": -0.93, "hydrogen_bonds_accepted": 0}, {"atoms": "Si2–O1", "group": "OH", "length_ang": 1.609, "bond_order": 0.9, "charge": -1.03, "hydrogen_bonds_accepted": 0, "angle_from_the_leaving_atom": 91}, {"atoms": "Si2–N3", "group": "NH(Si)", "length_ang": 1.745, "bond_order": 0.69, "charge": -1.2, "hydrogen_bonds_accepted": 0, "angle_from_the_leaving_atom": 91}, {"atoms": "Si2–N5", "group": "NH(Si)", "length_ang": 1.731, "bond_order": 0.77, "charge": -1.18, "hydrogen_bonds_accepted": 0, "angle_from_the_leaving_atom": 90}, {"atoms": "Si2–O9", "group": "OH₂", "length_ang": 1.999, "bond_order": 0.34, "charge": -0.7, "hydrogen_bonds_accepted": 0, "angle_from_the_leaving_atom": 175}], "other_changing_bonds": [{"atoms": "O1–H13", "length_ang": 1.197, "bond_order": 0.43}, {"atoms": "O10–H13", "length_ang": 1.225, "bond_order": 0.42}]}, {"point": "intermediate 1", "what": "an adduct", "molecules": "Si₄H₁₆N₃O₂⁺ + OH⁻ + 2 H₂O", "free_energy_at_25_C_kJ_per_mol": {"ωB97M-V": 108.0, "PBE0-D3(BJ)": 103.3, "r²SCAN-D4": 93.0, "LC-ωPBE-D3(BJ)": 105.4, "CCSD(T)": 119.6, "ωB97M-V in C-PCM": 112.7}, "energy_without_thermal_terms_by_ωB97M-V_kJ_per_mol": 40.4, "centre": "Si2", "centre's_charge": 1.75, "centre's_neighbours": [{"atoms": "Si2–N7", "group": "NH₂(Si), which leaves", "length_ang": 2.014, "bond_order": 0.41, "charge": -0.93, "hydrogen_bonds_accepted": 0}, {"atoms": "Si2–O1", "group": "OH", "length_ang": 1.639, "bond_order": 0.8, "charge": -0.95, "hydrogen_bonds_accepted": 0, "angle_from_the_leaving_atom": 88}, {"atoms": "Si2–N3", "group": "NH(Si)", "length_ang": 1.742, "bond_order": 0.71, "charge": -1.2, "hydrogen_bonds_accepted": 0, "angle_from_the_leaving_atom": 91}, {"atoms": "Si2–N5", "group": "NH(Si)", "length_ang": 1.727, "bond_order": 0.78, "charge": -1.17, "hydrogen_bonds_accepted": 0, "angle_from_the_leaving_atom": 90}, {"atoms": "Si2–O9", "group": "OH₂", "length_ang": 1.927, "bond_order": 0.39, "charge": -0.71, "hydrogen_bonds_accepted": 0, "angle_from_the_leaving_atom": 177}]}, {"point": "saddle 3", "what": "Between the two ends of its descents, Si2–N7 breaks, H26 moves from O11 to O10 and H27 moves from O9 to O11.", "unstable_mode_per_cm": "906i", "that_mode_mostly_changes": ["O10–H26", "O11–H26"], "free_energy_at_25_C_kJ_per_mol": {"ωB97M-V": 105.4, "PBE0-D3(BJ)": 98.5, "r²SCAN-D4": 85.4, "LC-ωPBE-D3(BJ)": 101.0, "CCSD(T)": 118.1, "ωB97M-V in C-PCM": 110.1}, "energy_without_thermal_terms_by_ωB97M-V_kJ_per_mol": 47.0, "note": "By ωB97M-V, with the thermal terms, it lies under a neighbouring minimum, and so is no barrier from that side.", "centre": "Si2", "centre's_charge": 1.75, "centre's_neighbours": [{"atoms": "Si2–N7", "group": "NH₂(Si), which leaves", "length_ang": 2.026, "bond_order": 0.4, "charge": -0.93, "hydrogen_bonds_accepted": 0}, {"atoms": "Si2–O1", "group": "OH", "length_ang": 1.651, "bond_order": 0.77, "charge": -0.93, "hydrogen_bonds_accepted": 0, "angle_from_the_leaving_atom": 86}, {"atoms": "Si2–N3", "group": "NH(Si)", "length_ang": 1.743, "bond_order": 0.7, "charge": -1.19, "hydrogen_bonds_accepted": 0, "angle_from_the_leaving_atom": 90}, {"atoms": "Si2–N5", "group": "NH(Si)", "length_ang": 1.726, "bond_order": 0.78, "charge": -1.18, "hydrogen_bonds_accepted": 0, "angle_from_the_leaving_atom": 90}, {"atoms": "Si2–O9", "group": "OH₂", "length_ang": 1.885, "bond_order": 0.43, "charge": -0.73, "hydrogen_bonds_accepted": 0, "angle_from_the_leaving_atom": 178}], "other_changing_bonds": [{"atoms": "O9–H27", "length_ang": 1.071, "bond_order": 0.58}, {"atoms": "O10–H26", "length_ang": 1.251, "bond_order": 0.4}, {"atoms": "O11–H26", "length_ang": 1.18, "bond_order": 0.46}, {"atoms": "O11–H27", "length_ang": 1.427, "bond_order": 0.26}]}, "the products' complex"], "barrier_at_25_C_kJ_per_mol": {"ωB97M-V": 108.0, "PBE0-D3(BJ)": 103.3, "r²SCAN-D4": 93.0, "LC-ωPBE-D3(BJ)": 105.4, "CCSD(T)": 119.6, "ωB97M-V in C-PCM": 112.7}}, "net_reaction": {"about": "That bond's reaction with the neutral reagent, between separate molecules in the continuum with no explicit water, each at 1 mol/L but for water, which is pure. Against eight measured equilibria, ωB97M-V's net reactions are 28 kJ/mol (109%) too favourable for the four in which HF replaces a borate's OH, and 6 (47%) off on average for the rest.", "smiles": "O + O[Si](N[SiH3])(N[SiH3])N[SiH3] >> N[SiH3] + O[Si](O)(N[SiH3])N[SiH3]", "free_energy_at_25_C_kJ_per_mol": {"ωB97M-V": -36.5, "PBE0-D3(BJ)": -31.5, "r²SCAN-D4": -39.7, "LC-ωPBE-D3(BJ)": -28.9, "CCSD(T)": -36.4, "ωB97M-V in C-PCM": -41.7}, "energy_without_thermal_terms_by_ωB97M-V_kJ_per_mol": -18.3}, "other_saddles_or_held_points": {"about": "These are the structures' own B3LYP-D4 energies, with no thermal terms, above the reactants' complex. None is on the paths above.", "list": [{"between": ["the products' complex", "an adduct"], "is_a_saddle": true, "energy_kJ_per_mol": 27.0, "changing_bonds_ang": ["Si–N 2.41"]}, {"between": ["the reactants' complex", "an adduct"], "is_a_saddle": true, "energy_kJ_per_mol": 96.8, "changing_bonds_ang": ["Si–O 1.82", "N–H 1.63", "O–H 1.04", "O–H 1.24", "O–H 1.18", "O–H 1.03", "O–H 1.53"]}, {"between": ["the reactants' complex", "an adduct"], "is_a_saddle": true, "energy_kJ_per_mol": 101.8, "changing_bonds_ang": ["Si–O 1.82", "N–H 1.65", "O–H 1.54", "O–H 1.03", "O–H 1.20", "O–H 1.22", "O–H 1.03"]}]}, "starts_in_the_search": 8990, "series": ["Si(OH)–NHSiH₃, with NHSiH₃ or OSiH₃ on the centre, in which what changes is the number of OSiH₃ groups on the centre", "Si(OH)–NHSiH₃, with OH or NHSiH₃ on the centre, in which what changes is the number of NHSiH₃ groups on the centre", "Si(NHSiH₃)₂(OH)–NHSiH₃ with each etchant"], "structures_ang": {"the separate cluster": ["O -1.642 1.956 1.097", "Si -0.668 0.777 0.466", "N 0.678 0.468 1.483", "Si 1.317 -1.089 1.892", "N -0.124 1.355 -1.051", "Si 1.510 1.366 -1.620", "N -1.495 -0.709 0.227", "Si -1.572 -1.609 -1.249", "H -2.091 1.777 1.937", "H 1.152 1.270 1.901", "H 2.598 -0.873 2.610", "H 1.571 -1.911 0.683", "H 0.411 -1.870 2.775", "H -0.816 1.770 -1.677", "H 2.138 0.027 -1.495", "H 1.485 1.760 -3.050", "H 2.373 2.328 -0.883", "H -2.014 -1.101 1.014", "H -2.256 -2.893 -0.956", "H -2.333 -0.905 -2.315", "H -0.219 -1.894 -1.790"], "the reactants' complex": ["O -0.310 1.840 -0.499", "Si -0.841 0.576 0.403", "N 0.359 -0.529 0.930", "Si 1.155 -0.516 2.463", "N -1.501 1.352 1.784", "Si -1.368 3.013 2.246", "N -1.957 -0.380 -0.516", "Si -2.490 -1.967 -0.029", "O 3.328 -0.204 -1.267", "O 1.411 1.257 -2.512", "O 1.578 -2.304 -1.325", "O -0.242 -0.967 -2.876", "H 0.316 1.673 -1.247", "H 0.729 -1.199 0.250", "H 2.248 -1.520 2.410", "H 0.242 -0.873 3.580", "H 1.743 0.810 2.787", "H -2.064 0.770 2.406", "H -1.950 3.151 3.604", "H -2.098 3.931 1.331", "H 0.048 3.460 2.279", "H -2.666 0.158 -1.020", "H -1.460 -2.987 -0.338", "H -2.781 -2.043 1.427", "H -3.728 -2.280 -0.783", "H 2.774 -1.024 -1.235", "H 3.418 0.074 -0.343", "H 1.761 1.946 -3.096", "H 2.194 0.815 -2.090", "H 0.908 -1.939 -1.958", "H 1.835 -3.169 -1.678", "H 0.300 -0.149 -2.928", "H -0.889 -0.775 -2.162"], "saddle 1": ["O -0.594 -1.299 0.101", "Si -0.087 0.192 -0.020", "N -0.314 1.293 1.289", "Si 0.489 2.801 1.525", "N 1.021 0.782 -1.199", "Si 0.709 1.725 -2.617", "N 1.925 -0.540 1.125", "Si 1.606 -0.773 2.839", "O -1.536 0.898 -1.034", "O -2.490 -2.646 -1.023", "O -2.969 -0.545 -2.568", "O 0.695 -3.436 0.919", "H -1.738 -2.127 -0.576", "H -1.040 1.056 1.965", "H 1.966 2.640 1.505", "H 0.081 3.339 2.847", "H 0.153 3.810 0.485", "H 1.995 0.512 -1.089", "H 2.032 1.987 -3.242", "H 0.070 3.031 -2.320", "H -0.137 1.030 -3.622", "H 2.673 0.139 0.967", "H 1.842 0.523 3.515", "H 0.214 -1.215 3.065", "H 2.520 -1.786 3.428", "H -2.548 -0.634 -3.438", "H -2.104 1.540 -0.577", "H -2.067 -3.415 -1.432", "H 0.199 -2.610 0.629", "H 2.190 -1.402 0.644", "H -2.851 -1.429 -2.115", "H -2.116 0.322 -1.665", "H 0.209 -3.761 1.689"], "the products' complex": ["O -0.180 0.655 -0.702", "Si -0.412 -0.923 -0.284", "N 0.969 -1.345 0.666", "Si 2.136 -0.249 1.352", "N -1.819 -1.201 0.646", "Si -1.967 -1.224 2.372", "N -0.980 2.537 1.085", "Si -2.710 2.787 1.011", "O 2.823 -2.595 -1.461", "O -0.561 -1.789 -1.663", "O 1.405 -1.244 -3.484", "O 1.650 1.317 -2.612", "H -0.476 1.369 -0.049", "H 0.940 -2.266 1.111", "H 2.896 0.446 0.286", "H 1.511 0.791 2.210", "H 3.069 -1.053 2.177", "H -2.698 -1.268 0.131", "H -1.349 -0.023 2.992", "H -1.307 -2.413 2.974", "H -3.411 -1.258 2.706", "H -0.416 3.356 0.845", "H -3.202 3.863 1.912", "H -3.368 1.515 1.389", "H -3.049 3.147 -0.386", "H 2.241 -2.259 -0.753", "H 2.437 -2.201 -2.270", "H 1.006 1.160 -1.877", "H 0.097 -1.631 -2.385", "H 1.297 -1.334 -4.443", "H 1.559 -0.280 -3.304", "H 2.504 1.440 -2.170", "H -0.634 2.177 1.978"], "saddle 2": ["O 0.208 -1.620 0.352", "Si 0.529 -0.079 0.017", "N -0.130 1.136 1.082", "Si -0.761 0.895 2.668", "N 1.431 0.468 -1.355", "Si 0.959 1.529 -2.636", "N 2.227 -0.163 1.122", "Si 2.883 1.427 1.656", "O -1.076 0.149 -1.153", "O -1.822 -2.772 -0.292", "O -3.293 -0.624 0.117", "O -1.343 -1.971 -2.750", "H -0.791 -2.204 0.047", "H -0.503 1.959 0.604", "H -2.149 0.351 2.700", "H -0.780 2.185 3.403", "H 0.108 -0.073 3.382", "H 2.436 0.297 -1.336", "H 2.212 2.016 -3.272", "H 0.196 2.705 -2.143", "H 0.143 0.878 -3.694", "H 2.930 -0.714 0.615", "H 2.635 2.436 0.612", "H 2.245 1.776 2.938", "H 4.343 1.257 1.853", "H -3.312 -0.395 1.058", "H -1.927 0.041 -0.638", "H -1.851 -3.656 0.098", "H -2.143 -1.953 -3.296", "H 2.001 -0.743 1.938", "H -2.864 -1.530 0.073", "H -1.142 -0.557 -1.861", "H -1.599 -2.453 -1.908"], "intermediate 1": ["O 0.241 -1.612 0.372", "Si 0.517 -0.038 0.007", "N -0.150 1.144 1.100", "Si -0.742 0.884 2.700", "N 1.432 0.493 -1.358", "Si 0.946 1.506 -2.676", "N 2.197 -0.150 1.110", "Si 2.873 1.432 1.656", "O -1.041 0.116 -1.116", "O -1.944 -2.771 -0.352", "O -3.245 -0.606 0.101", "O -1.286 -1.960 -2.685", "H -0.623 -2.090 0.093", "H -0.579 1.944 0.630", "H -2.124 0.329 2.751", "H -0.753 2.166 3.448", "H 0.152 -0.085 3.381", "H 2.441 0.351 -1.324", "H 2.193 1.993 -3.321", "H 0.161 2.681 -2.219", "H 0.143 0.803 -3.709", "H 2.899 -0.702 0.602", "H 2.632 2.449 0.618", "H 2.238 1.776 2.941", "H 4.330 1.238 1.848", "H -3.263 -0.404 1.049", "H -1.908 0.011 -0.607", "H -2.103 -3.674 -0.044", "H -2.051 -1.914 -3.277", "H 1.975 -0.732 1.927", "H -2.846 -1.545 0.025", "H -1.101 -0.596 -1.834", "H -1.610 -2.436 -1.838"], "saddle 3": ["O 0.121 -1.686 0.247", "Si 0.500 -0.106 -0.048", "N 0.102 1.055 1.189", "Si 0.758 2.642 1.365", "N 1.360 0.440 -1.442", "Si 0.789 1.376 -2.785", "N 2.255 -0.512 0.880", "Si 2.109 -0.703 2.667", "O -1.117 0.217 -0.961", "O -2.437 -2.419 0.005", "O -3.149 -0.147 0.419", "O -1.849 -1.846 -2.493", "H -0.826 -1.999 0.165", "H -0.844 0.961 1.563", "H 2.219 2.576 1.113", "H 0.514 3.131 2.746", "H 0.185 3.647 0.427", "H 2.368 0.298 -1.454", "H 1.992 1.760 -3.568", "H 0.090 2.617 -2.366", "H -0.123 0.628 -3.686", "H 2.945 0.224 0.681", "H 3.192 -1.626 3.086", "H 2.326 0.622 3.277", "H 0.801 -1.275 3.020", "H -2.892 -1.293 0.310", "H -1.986 0.192 -0.336", "H -2.859 -3.137 0.495", "H -2.633 -1.668 -3.032", "H 2.646 -1.361 0.455", "H -3.032 0.091 1.351", "H -1.332 -0.470 -1.657", "H -2.192 -2.230 -1.633"]}, "run_times": ["search by a learned potential (OrbMol-v2) plus a model of solvation (33 atoms): 1,004 s on 32 vCPUs (AMD EPYC).", "convergence of saddles, with the descents to their ends, by B3LYP-D4 in C-PCM water, in PySCF, 8 runs (33 atoms): 548 to 1,409 s each on 16 vCPUs (AMD EPYC, Intel Xeon).", "relaxation of the lowest candidates by B3LYP-D4 in C-PCM water, in PySCF, 3 runs (33 atoms): 553 to 599 s each on 16 vCPUs (AMD EPYC, Intel Xeon).", "vibrations by B3LYP-D4 in C-PCM water, in PySCF, 6 runs (33 atoms): 858 to 1,828 s each on 32 vCPUs (AMD EPYC, Intel Xeon).", "search by a learned potential (OrbMol-v2) plus a model of solvation, 3 runs (12 to 21 atoms): 182 to 337 s each on 16 vCPUs (AMD EPYC, Intel Xeon).", "relaxation of the lowest candidates by B3LYP-D4 in C-PCM water, in PySCF, 2 runs (17 to 21 atoms): 159 to 268 s each on 8 vCPUs (AMD EPYC, Intel Xeon).", "vibrations by B3LYP-D4 in C-PCM water, in PySCF, 2 runs (17 to 21 atoms): 153 to 590 s each on 16 vCPUs (AMD EPYC).", "relaxation of the lowest candidates by B3LYP-D4 in C-PCM water, in PySCF, 3 runs (3 to 12 atoms): 17 to 133 s each on 4 vCPUs (AMD EPYC).", "vibrations by B3LYP-D4 in C-PCM water, in PySCF, 3 runs (3 to 12 atoms): 7 to 235 s each on 4 vCPUs (AMD EPYC, Intel Xeon).", "search by a learned potential (OrbMol-v2) plus a model of solvation, 2 runs (3 to 7 atoms): 10 to 22 s each on 4 vCPUs (AMD EPYC).", "def2-TZVPD single points in PySCF, in four functionals in SMD water, and in ωB97M-V also in C-PCM and a vacuum, 6 runs (33 atoms): 616 to 854 s each on 8 vCPUs (AMD EPYC, Intel Xeon).", "ωB97M-V/def2-QZVPPD single point in SMD water, in PySCF, 6 runs (33 atoms): 237 to 314 s each on 32 vCPUs (AMD EPYC, Intel Xeon).", "def2-TZVPD single points in PySCF, in four functionals in SMD water, and in ωB97M-V also in C-PCM and a vacuum, 5 runs (3 to 21 atoms): 18 to 274 s each on 4 vCPUs (AMD EPYC).", "ωB97M-V/def2-QZVPPD single point in SMD water, in PySCF (21 atoms): 232 s on 8 vCPUs (AMD EPYC).", "ωB97M-V/def2-QZVPPD single point in SMD water, in PySCF (12 atoms): 51 s on 4 vCPUs (Intel Xeon)."]}